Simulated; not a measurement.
{"material": "amorphous SiO₂/largely crystalline HfO₂ with an oxide layer of 75% Al and 25% Ba", "family": "dipole layers between amorphous silica and largely crystalline hafnia", "design": {"dopant": "Ba", "codopant": "Al", "share": 75}, "added_cations_1e14_per_cm2": {"Al": 5.44, "Ba": 1.81}, "method": "Learned potentials made this structure. NEP89 quenched the two films, and PET-MAD relaxed them, and then, with every mass set to 25 u, melted the middle of the stack at 5000 K, held it at 3200 K for 4.5 ps, cooled it to 1400 K in 9 ps and then to 100 K, and relaxed it. r²SCAN at 500 eV (PAW, Γ point, dipole correction) then relaxed it for up to 12 steps, towards 0.12 eV/Å. Atoms tagged 0 stayed where the potentials put them, and those tagged 2 moved as one body. The undoped stacks' and crystalline oxides' values were calculated beforehand in the DFT code, with the same PAW files. A threshold shift is the vacuum step of a blank, which is the same stack with a layer of HfO₂, less this stack's.", "check_against_measurements": "This method missed its check: for six elements, differences between mean shifts were 0.32 V off, where 0.25 was allowed and predicting no change gives 0.44. That supports a large change's direction, and not its size. The other quantities are unchecked. Measured with Al alone, in other stacks: +40 mV for each 10¹⁴/cm² (Suarez-Segovia et al., IEEE Electron Device Letters), and +0.12 V for 0.56 nm of its oxide (Zheng et al., IEEE Transactions on Electron Devices, 2022). No measured shift was compared for Ba.", "limits": "There is no silicon channel, gate metal or fixed charge, and the layer was put at the interface by hand. The potentials have no explicit long-range electrostatics. PET-MAD's energies favour large dipoles more than r²SCAN's do, so it probably exaggerates differences between layers. The slab's free faces can set its gap. The melt's height is fixed by an assumed volume for each oxide, which the added thickness mostly repeats.", "note": "This is one small glass. Its step scatters from glass to glass by 0.6 to 1.2 V, depending on the layer, so only the mean of many is a prediction. A state's shares are as the DFT code divides it among the atoms, and another division would give other shares.", "zero_of_the_shifts": "The blank only adds HfO₂ to HfO₂, which should shift nothing, yet its vacuum step lies 0.26 ± 0.05 V from that of the stack with no layer, for an unknown cause. So the zero of these shifts is unsure by about that much, and those from the blank were mostly more negative than the measured ones.", "threshold_shift_of_all_cells_V": {"mean": -0.43, "standard_error": 0.08, "cells": 127, "mean_from_the_stack_with_no_layer": -0.165}, "r2SCAN": {"vacuum_step_hafnia_less_silica_eV": -1.133, "slab_gap_eV": 4.496, "highest_filled_state_shares": {"O": 0.95, "Si": 0.0, "Hf": 0.05, "Al": 0.0, "Ba": 0.0}, "lowest_empty_state_shares": {"O": 0.4, "Si": 0.0, "Hf": 0.59, "Al": 0.0, "Ba": 0.0}, "threshold_shift_V": -0.697, "largest_force_left_eV_per_angstrom": 0.066, "dopants": {"Al": {"effective_coordination_number": 3.9, "oxygen_bond_angstrom": 1.768, "share_of_its_oxygens_on_Si": 0.42, "share_of_its_oxygens_on_Hf": 0.53}, "Ba": {"effective_coordination_number": 6.7, "oxygen_bond_angstrom": 2.795, "share_of_its_oxygens_on_Si": 0.57, "share_of_its_oxygens_on_Hf": 0.64}}, "Si_O_Si_bridges": 42, "oxygens_on_one_Si": 12, "O_O_bonds": 0}, "structure_from_the_learned_potentials": {"cell_angstrom": [10.5, 10.5, 29.0], "elements": "O O Si O O Si O O O O Si Si O Si O O Si Si Si O Si O O O Si Si O O O O Si Si O O O O Si O O O O O Si O Si Si O Si O O O O Si O O O O O O O O Si O Si Si Si O O Si O O O O O Hf O O O O O O Hf Hf Hf Hf O Hf Hf O O O O O O O Hf O Hf O O O O O O Hf O Hf Hf O O Hf O Hf O O O O O Hf Hf Hf O O Hf O O O Hf O O O Hf Hf O O Hf O O O O Hf Hf O O O Al O Ba O O O O O Ba Al O O Al O O Al Al Al", "tags": "1001110011011110011100101001010001101000000101000011000101100111111101012112212121111221111122222121122112221122212211111111222211122122121122221111111111111111111", "positions_angstrom": [[9.036, 1.967, 13.31], [4.109, 6.675, 7.615], [1.584, 4.051, 8.139], [9.803, 0.394, 11.103], [6.188, 6.688, 11.472], [1.377, 3.521, 12.827], [2.352, 7.379, 5.862], [8.678, 5.124, 7.756], [3.415, 1.731, 10.536], [8.434, 3.328, 9.757], [1.629, 8.667, 6.583], [3.342, 4.145, 16.714], [1.614, 8.369, 13.268], [1.438, 8.222, 9.784], [6.35, 9.802, 12.774], [1.655, 8.47, 8.209], [7.398, 9.168, 8.672], [2.788, 9.002, 12.342], [6.066, 0.552, 11.755], [2.799, 2.694, 13.116], [3.836, 0.393, 6.44], [2.869, 3.189, 7.671], [1.772, 4.938, 12.166], [0.127, 3.354, 7.974], [2.4, 5.329, 10.721], [7.943, 5.652, 6.392], [7.91, 9.407, 5.572], [10.386, 8.542, 10.043], [6.96, 10.434, 7.751], [1.792, 6.714, 10.203], [5.672, 6.67, 8.035], [6.789, 10.482, 6.131], [5.194, 10.15, 5.89], [2.386, 9.112, 10.753], [2.957, 0.112, 12.726], [5.534, 3.272, 6.797], [9.328, 9.351, 10.946], [0.074, 8.82, 6.095], [6.182, 8.06, 8.731], [6.534, 6.389, 6.704], [7.602, 4.289, 5.519], [2.514, 9.981, 6.188], [3.943, 3.288, 6.441], [5.29, 0.008, 10.407], [9.007, 8.393, 6.297], [6.985, 2.829, 10.346], [3.984, 0.674, 8.046], [2.973, 6.073, 6.609], [8.116, 2.613, 7.422], [3.692, 1.853, 5.687], [7.264, 1.53, 11.292], [1.816, 4.217, 9.719], [9.042, 3.619, 8.27], [3.614, 4.779, 5.787], [7.008, 1.477, 5.486], [4.007, 5.335, 10.821], [8.846, 6.849, 5.745], [0.648, 2.411, 11.896], [3.729, 5.613, 16.224], [8.65, 8.45, 7.896], [5.913, 5.393, 9.003], [4.578, 1.188, 9.479], [5.768, 2.314, 9.34], [10.161, 1.216, 12.445], [3.485, 1.55, 12.163], [5.626, 5.422, 10.649], [0.478, 3.865, 14.129], [6.353, 4.07, 11.176], [7.038, 2.917, 6.256], [7.888, 9.433, 10.177], [1.665, 5.462, 7.361], [5.056, 1.534, 12.588], [0.409, 6.049, 23.507], [8.126, 2.714, 15.665], [2.42, 4.457, 19.487], [8.049, 7.79, 21.499], [5.328, 0.795, 21.694], [0.141, 2.054, 16.016], [8.093, 2.538, 23.453], [3.938, 9.57, 19.782], [0.403, 2.549, 23.512], [5.179, 9.542, 17.817], [2.536, 7.837, 19.33], [8.105, 7.718, 15.807], [5.145, 6.154, 18.035], [0.402, 9.552, 23.514], [6.801, 4.29, 23.08], [7.884, 7.745, 19.296], [3.988, 0.742, 17.894], [4.01, 2.361, 19.857], [9.167, 9.558, 19.852], [9.075, 6.06, 19.863], [8.049, 4.288, 21.495], [8.093, 9.535, 23.459], [5.328, 4.295, 21.69], [1.551, 7.8, 23.085], [0.078, 0.797, 21.696], [2.615, 0.745, 19.446], [2.799, 7.806, 21.498], [1.449, 2.663, 19.489], [1.365, 9.52, 19.825], [8.049, 0.787, 21.5], [5.328, 7.798, 21.692], [9.105, 0.775, 17.762], [5.179, 2.462, 18.168], [0.076, 7.8, 21.698], [4.213, 2.546, 21.979], [6.799, 7.79, 23.083], [6.57, 1.041, 17.526], [6.701, 2.592, 19.553], [1.549, 0.8, 23.088], [8.098, 6.034, 23.454], [9.464, 2.544, 21.982], [9.244, 2.469, 19.794], [5.652, 2.543, 23.507], [2.844, 9.551, 23.458], [4.095, 2.819, 16.25], [1.412, 8.287, 17.601], [7.927, 4.374, 19.411], [0.049, 9.535, 18.282], [0.073, 2.485, 17.975], [6.627, 6.055, 19.425], [7.722, 10.082, 15.451], [7.808, 0.833, 19.417], [2.8, 4.298, 21.494], [2.85, 6.05, 23.448], [2.847, 2.553, 23.456], [9.466, 6.044, 21.981], [9.179, 4.068, 17.769], [9.878, 8.173, 15.017], [3.958, 6.155, 19.814], [9.462, 9.547, 21.985], [6.798, 0.79, 23.085], [1.218, 0.686, 17.898], [5.656, 6.044, 23.504], [4.216, 6.047, 21.976], [1.445, 6.09, 19.25], [0.078, 4.295, 21.696], [6.512, 4.31, 17.524], [9.072, 8.117, 17.664], [1.554, 4.297, 23.083], [4.212, 9.547, 21.983], [5.651, 9.543, 23.511], [2.799, 0.804, 21.501], [0.331, 0.201, 13.545], [7.944, 1.04, 16.38], [4.976, 9.842, 15.779], [2.545, 0.744, 15.447], [6.694, 9.554, 19.232], [6.549, 7.648, 17.38], [1.793, 3.981, 17.247], [8.352, 5.768, 15.714], [6.595, 7.886, 14.314], [1.01, 6.35, 15.921], [6.243, 9.626, 14.618], [9.228, 8.666, 12.382], [4.045, 7.862, 17.887], [7.936, 4.279, 16.488], [4.16, 8.235, 12.634], [4.077, 4.281, 18.252], [5.862, 7.906, 12.645], [9.725, 2.706, 14.707], [10.472, 8.964, 13.576]]}, "structure_after_r2SCAN": {"cell_angstrom": [10.5, 10.5, 29.0], "elements": "O O Si O O Si O O O O Si Si O Si O O Si Si Si O Si O O O Si Si O O O O Si Si O O O O Si O O O O O Si O Si Si O Si O O O O Si O O O O O O O O Si O Si Si Si O O Si O O O O O Hf O O O O O O Hf Hf Hf Hf O Hf Hf O O O O O O O Hf O Hf O O O O O O Hf O Hf Hf O O Hf O Hf O O O O O Hf Hf Hf O O Hf O O O Hf O O O Hf Hf O O Hf O O O O Hf Hf O O O Al O Ba O O O O O Ba Al O O Al O O Al Al Al", "tags": "1001110011011110011100101001010001101000000101000011000101100111111101012112212121111221111122222121122112221122212211111111222211122122121122221111111111111111111", "positions_angstrom": [[9.052, 2.024, 13.134], [4.109, 6.675, 7.615], [1.584, 4.051, 8.139], [9.863, 0.424, 10.962], [6.217, 6.684, 11.452], [1.386, 3.549, 12.741], [2.352, 7.379, 5.862], [8.678, 5.124, 7.756], [3.409, 1.75, 10.502], [8.438, 3.336, 9.754], [1.629, 8.667, 6.583], [3.362, 4.211, 16.535], [1.609, 8.429, 13.264], [1.433, 8.233, 9.779], [6.306, 9.792, 12.701], [1.655, 8.47, 8.209], [7.398, 9.168, 8.672], [2.786, 9.028, 12.311], [6.063, 0.554, 11.702], [2.787, 2.7, 13.061], [3.836, 0.393, 6.44], [2.869, 3.189, 7.671], [1.824, 4.984, 12.153], [0.127, 3.354, 7.974], [2.443, 5.353, 10.7], [7.943, 5.652, 6.392], [7.91, 9.407, 5.572], [10.371, 8.486, 10.045], [6.96, 10.434, 7.751], [1.866, 6.747, 10.193], [5.672, 6.67, 8.035], [6.789, 10.482, 6.131], [5.194, 10.15, 5.89], [2.334, 9.171, 10.743], [3.024, 0.121, 12.698], [5.534, 3.272, 6.797], [9.344, 9.386, 10.898], [0.074, 8.82, 6.095], [6.182, 8.06, 8.731], [6.534, 6.389, 6.704], [7.602, 4.289, 5.519], [2.514, 9.981, 6.188], [3.943, 3.288, 6.441], [5.275, 0.014, 10.365], [9.007, 8.393, 6.297], [6.992, 2.827, 10.334], [3.984, 0.674, 8.046], [2.973, 6.073, 6.609], [8.116, 2.613, 7.422], [3.692, 1.853, 5.687], [7.279, 1.501, 11.236], [1.833, 4.246, 9.712], [9.042, 3.619, 8.27], [3.614, 4.779, 5.787], [7.008, 1.477, 5.486], [4.04, 5.313, 10.816], [8.846, 6.849, 5.745], [0.675, 2.484, 11.75], [3.795, 5.667, 16.03], [8.65, 8.45, 7.896], [5.913, 5.393, 9.003], [4.578, 1.209, 9.459], [5.767, 2.332, 9.326], [10.195, 1.282, 12.29], [3.509, 1.568, 12.124], [5.654, 5.412, 10.646], [0.456, 3.901, 14.009], [6.375, 4.061, 11.182], [7.038, 2.917, 6.256], [7.889, 9.449, 10.165], [1.665, 5.462, 7.361], [5.084, 1.578, 12.526], [0.395, 6.106, 23.341], [8.109, 2.758, 15.499], [2.429, 4.507, 19.319], [8.035, 7.847, 21.332], [5.314, 0.852, 21.527], [0.12, 2.081, 15.861], [8.079, 2.595, 23.287], [3.932, 9.622, 19.617], [0.389, 2.606, 23.346], [5.166, 9.588, 17.704], [2.518, 7.871, 19.165], [8.129, 7.76, 15.704], [5.142, 6.208, 17.86], [0.388, 9.608, 23.347], [6.787, 4.346, 22.914], [7.868, 7.8, 19.154], [3.979, 0.803, 17.752], [3.992, 2.444, 19.692], [9.166, 9.621, 19.696], [9.06, 6.112, 19.695], [8.035, 4.344, 21.329], [8.079, 9.592, 23.293], [5.314, 4.352, 21.524], [1.537, 7.857, 22.918], [0.064, 0.854, 21.53], [2.597, 0.805, 19.283], [2.785, 7.863, 21.331], [1.441, 2.724, 19.3], [1.36, 9.561, 19.661], [8.035, 0.843, 21.334], [5.314, 7.855, 21.526], [9.094, 0.825, 17.599], [5.174, 2.522, 18.007], [0.062, 7.856, 21.531], [4.199, 2.602, 21.813], [6.785, 7.847, 22.917], [6.564, 1.099, 17.378], [6.69, 2.658, 19.396], [1.535, 0.856, 22.921], [8.084, 6.091, 23.287], [9.45, 2.601, 21.816], [9.242, 2.512, 19.634], [5.638, 2.6, 23.341], [2.83, 9.608, 23.292], [4.108, 2.874, 16.08], [1.396, 8.302, 17.441], [7.912, 4.438, 19.242], [0.051, 9.57, 18.124], [0.054, 2.54, 17.807], [6.614, 6.105, 19.261], [7.712, 10.132, 15.32], [7.807, 0.896, 19.258], [2.786, 4.354, 21.328], [2.835, 6.107, 23.282], [2.833, 2.61, 23.29], [9.452, 6.1, 21.815], [9.148, 4.091, 17.602], [9.908, 8.306, 14.976], [3.96, 6.2, 19.644], [9.448, 9.603, 21.819], [6.784, 0.847, 22.918], [1.202, 0.733, 17.748], [5.642, 6.1, 23.338], [4.202, 6.103, 21.81], [1.437, 6.134, 19.157], [0.064, 4.351, 21.53], [6.507, 4.372, 17.351], [9.052, 8.171, 17.545], [1.54, 4.354, 22.916], [4.198, 9.604, 21.817], [5.637, 9.6, 23.345], [2.785, 0.861, 21.335], [0.383, 0.301, 13.409], [7.931, 1.096, 16.234], [4.951, 9.876, 15.668], [2.543, 0.813, 15.361], [6.686, 9.619, 19.097], [6.549, 7.723, 17.242], [1.805, 4.076, 17.037], [8.364, 5.828, 15.566], [6.573, 7.906, 14.248], [1.192, 6.479, 15.53], [6.228, 9.648, 14.539], [9.222, 8.783, 12.366], [4.034, 7.906, 17.726], [7.927, 4.331, 16.312], [4.124, 8.194, 12.563], [4.078, 4.342, 18.074], [5.831, 7.902, 12.601], [9.704, 2.741, 14.56], [10.475, 9.089, 13.533]]}, "run_times": ["melt and quench of 2 cells with the learned potential PET-MAD, 64 runs (163 atoms): 2,420 to 5,878 s each on 4 vCPUs (AMD EPYC, Intel Xeon).", "r²SCAN relaxation, 127 runs (163 atoms): 106 to 1,000 s each on 16 vCPUs (AMD EPYC, Intel Xeon).", "HSE06 single point, 4 runs (163 atoms): 404 to 1,352 s each on 16 vCPUs (AMD EPYC, Intel Xeon)."]}